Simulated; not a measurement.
{"formula": "RhSbSe", "space_group": "P2_13", "property": "relaxed structure and formation energy", "method": {"name": "r²SCAN", "program": "dft", "known_error": "On compounds other than oxides and halides in our tests, it missed measured formation enthalpies by 0.06 eV per atom and volumes by 1.6% on average. Its competing phases and elements may have used one too. Put on one zero, their energies agreed within 0.13 meV per atom in nine of ten, but about one magnetic run in fifty ended in another state."}, "notes": ["A learned potential took the relaxation's first steps, and DFT finished it. No distortion of lower symmetry was looked for, except any that an order of spins or orbitals brings, so the crystal may be unstable against one.", "The values with spin–orbit coupling rest on a further run, with no atom moved. All the others leave it out.", "The hull is built from a list of measured and predicted phases of these elements, in the same method. Most of those were relaxed by a learned potential and then loosely by DFT, which in a few left the potential's cell as it was.", "In our tests the cohesive energies of 22 transition metals missed by 0.4 eV per atom on average, and a compound carries its elements' errors in proportion.", "The formation energy is relative to fcc Rh, rhombohedral Sb and trigonal Se.", "Our list of phases has no other structure of this formula, so none was compared."], "caution": "Some of these results are doubtful; see the notes after them.", "values": {"formation_energy_eV_per_atom": -0.637, "energy_above_hull_meV_per_atom": 0, "cohesive_energy_eV_per_atom": 4.14, "band_gap_eV": 0.88, "gap_is_direct": false, "least_direct_gap_eV": 1.21, "density_g_per_cm3": 8.36, "volume_Å3_per_atom": 20.09, "magnetic_order": "none", "formation_energy_with_spin_orbit_eV_per_atom": -0.633, "band_gap_with_spin_orbit_eV": 0.83, "least_direct_gap_with_spin_orbit_eV": 1.19, "dimensions_of_bonding": 3, "is_polar": false, "nearest_neighbours_Å": {"Rh–Se": 2.57, "Rh–Sb": 2.61}, "neighbours": {"Rh": "3 Se at 2.57 Å and 3 Sb at 2.61 Å", "Sb": "3 Rh at 2.61 Å and 1 Se at 2.63 Å [6 more Se at 3.49 to 3.50 Å]", "Se": "3 Rh at 2.57 Å and 1 Sb at 2.63 Å"}, "shortest_distances_of_other_pairs_Å": {"Sb–Sb": 3.81}, "lowest_mixture_of_other_formulas": [{"formula": "RhSb2", "space_group": "P2_1/c", "share_of_atoms": 0.5, "formation_energy_eV_per_atom": -0.505, "structure_is_from": "the Materials Project"}, {"formula": "RhSe2", "space_group": "Pnma", "share_of_atoms": 0.5, "formation_energy_eV_per_atom": -0.517, "structure_is_from": "the Materials Project"}], "energy_above_that_mixture_meV_per_atom": -126}, "measured": ["Measured: density 8.56 g/cm³ (pyrite type, 298 K, ordered, X-ray density)."], "structure": {"cell": {"a": 6.224}, "sites": [["Rh", "4a", 0.2539, 0.2539, 0.2539], ["Sb", "4a", 0.6271, 0.6271, 0.6271], ["Se", "4a", 0.8713, 0.8713, 0.8713]], "relaxed_in": "r²SCAN", "before_relaxation": {"source": "a calculated one from the Materials Project", "space_group": "P2_13", "cell": {"a": 6.261}, "sites": [["Rh", "4a", 0.2551, 0.2551, 0.2551], ["Sb", "4a", 0.6272, 0.6272, 0.6272], ["Se", "4a", 0.8719, 0.8719, 0.8719]]}}, "notes_on_the_results": {"notes": ["Through its 3 Se, Rh shares corners with 6 Rh (Rh–Se–Rh 117°). That count leaves out Sb.", "The relaxed crystal is itself among the listed phases, one from the Materials Project, and the Materials Project or the COD lists a sample in its space group.", "No moments survive from a start with parallel spins.", "The band gap is indirect, from a point near k = (0.39, 0.33, 0) to a point near k = (0.14, 0, 0). The least direct gap lies at a point near k = (0.25, 0.01, 0.03). Here k is in the reciprocal axes of the conventional cell.", "Without spin–orbit coupling, a narrow gap in r²SCAN of a compound of Sb, Te, Hg or Tl can be too wide as well as too narrow."]}, "run_times": {"relaxation_and_ground_state": ["r²SCAN single point, 4 runs (12 atoms): from 5 s (54 k-points) to 19 s (256 k-points) on 4 vCPUs (AMD EPYC), summing to 57 s.", "r²SCAN relaxation (12 atoms, 5×5×5 k-mesh, 5 steps): 20 s on 4 vCPUs (AMD EPYC).", "r²SCAN single point with band energies, 4 runs (12 atoms, 5×5×5 k-mesh): from 16 s (bands at 15 k-points) to 24 s (bands at 40 k-points) on 4 vCPUs (AMD EPYC), summing to 85 s.", "r²SCAN+SOC single point with band energies, 2 runs (12 atoms, 54 k-points, bands at 13 k-points): 17 to 25 s each on 16 vCPUs (AMD EPYC).", "Together these used 22 vCPU-minutes."]}}